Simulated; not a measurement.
{"formula": "CaBi2O4", "space_group": "C2/c", "property": "effective masses", "method": {"name": "r²SCAN without spin–orbit coupling or phonons, as the bare bands' conductivity masses, averaged over each edge's carriers at 300 K", "program": "The DFT code and BoltzTraP2 26.3.1", "known_error": "We have no test on bands as narrow as its holes', whose masses depend strongly on the functional, and whose real carriers often hop as small polarons, while in our tests the electrons' masses of 12 semiconductors were 8% off HSE06's."}, "notes": ["A carrier's mass is the harmonic mean over directions.", "The distance to the next band is the least at one k-point, among the states within 0.1 eV of the edge.", "A density-of-states mass gives the effective density of states at 300 K, and can lie under the conductivity mass where a band isn't parabolic.", "Spin–orbit coupling on its heavy atoms can change the masses markedly.", "Coordinates of k are in the reciprocal axes of the conventional cell.", "The remaining notes are on the crystal's structure and ground state.", "With spin–orbit coupling a gap in r²SCAN is usually too narrow, so it needn't be nearer the real one than the gap without."], "caution": "The crystal's structure or ground state is in some doubt; see the notes after the results.", "structure": {"cell": {"a": 16.814, "b": 11.64, "c": 12.342, "beta": 125.02}, "sites": [["Ca", "8f", 0.0469, 0.1007, 0.4188], ["Ca", "8f", 0.2066, 0.2129, 0.3365], ["Bi", "8f", 0.0624, 0.4065, 0.4395], ["Bi", "8f", 0.0844, 0.26, 0.9888], ["Bi", "8f", 0.1472, 0.0976, 0.7683], ["Bi", "8f", 0.1911, 0.4618, 0.7844], ["O", "8f", 0.004, 0.1069, 0.9242], ["O", "8f", 0.0597, 0.3657, 0.6054], ["O", "8f", 0.0644, 0.2834, 0.1392], ["O", "8f", 0.1019, 0.062, 0.2844], ["O", "8f", 0.1452, 0.2722, 0.4532], ["O", "8f", 0.1873, 0.0826, 0.6356], ["O", "8f", 0.2002, 0.4899, 0.6216], ["O", "8f", 0.2239, 0.1844, 0.1595]], "relaxed_in": "r²SCAN", "starting_structure": "a calculated one from the Materials Project"}, "values": {"electron_mass_mₑ": 1.0, "electron_masses_by_direction_mₑ": {"at 9° from the normal to the ab plane": 0.63, "at 9° from a": 0.94, "along b": 2.9}, "electron_density_of_states_mass_mₑ": 1.1, "effective_density_of_conduction_states_at_300_K_per_cm3": 3e+19, "conduction_bottom_at": "zone-boundary point k = (1, 0, 0)", "distance_to_the_next_conduction_band_eV": 0.01, "hole_mass_mₑ": 6.8, "hole_masses_by_direction_mₑ": {"at 9° from c": 4.5, "at 9° from the normal to the bc plane": 8.3, "along b": 10}, "hole_density_of_states_mass_mₑ": 5.5, "effective_density_of_valence_states_at_300_K_per_cm3": 3.3e+20, "valence_top_at": "Γ", "distance_to_the_next_valence_band_eV": 0.0}, "ground_state": {"method": "r²SCAN", "program": "dft", "energy_above_hull_meV_per_atom": 0, "magnetic_order": "none"}, "notes_on_the_results": {"notes": ["The remaining notes are on the crystal's structure and ground state.", "Learned potentials relaxed some other structures of this formula and put them higher, and DFT didn't calculate them, so one may still be lower.", "The ground state's band edges weren't searched for again with spin–orbit coupling, so its gap with that may be too wide.", "Without spin–orbit coupling, a wide gap in r²SCAN of an oxide of Bi is typically within about 10% of the measured edge of absorption."]}, "run_times": {"this_property": ["r²SCAN single point with band energies, 5 runs (56 atoms, 12 k-points): from 25 s (bands at 20 k-points) to 2.9 min (bands at 320 k-points) on 16 vCPUs, summing to 9.1 min.", "BoltzTraP2, band interpolation and Boltzmann transport (56 atoms, 16 bands, 282 irreducible k-points): 4 s on 4 vCPUs (AMD EPYC).", "Together these used 2.4 vCPU-hours."]}}